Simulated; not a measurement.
{"formula": "Zr4ZnC2Sb", "space_group": "P-6m2", "property": "Mössbauer parameters", "of": {"nucleus": "121Sb"}, "method": {"name": "r²SCAN", "program": "dft", "known_error": "In our tests its isomer shifts missed 16 measured ones by 0.5 mm/s on average, and its quadrupole couplings missed 83 measured ones of various elements, three of them Sb's, by 10% in the median."}, "notes": ["The parameters are for atoms at rest. Velocities are for the γ ray of 37.13 keV. The coupling is eQVzz, for the ground level's tabulated quadrupole moment Q of −543 mb (Stone, IAEA, INDC(NDS)-0833, 2021).", "The isomer shift is against InSb, from the density at the nucleus by a straight line that is fitted to the measured shifts of 16 sites. In our tests that line put InSb itself at +0.47 mm/s, and not at zero. How well it ranks similar crystals hasn't been tested.", "Spin–orbit coupling is left out, which can move the gradients at and beside Sb. In our tests it moved some heavy elements' by next to nothing, and Bi's in Bi₂Se₃ by over half."], "structure": {"cell": {"a": 3.379, "c": 14.155}, "sites": [["Zr", "2g", 0, 0, 0.3358], ["Zr", "2h", "1/3", "2/3", 0.1592], ["Zn", "1a", 0, 0, 0], ["C", "2i", "2/3", "1/3", 0.2474], ["Sb", "1d", "1/3", "2/3", 0.5]], "relaxed_in": "r²SCAN", "starting_structure": "a calculated one from the Open Quantum Materials Database"}, "values": {"sites": {"Sb": {"isomer_shift_mm_per_s": -0.01, "quadrupole_coupling_mm_per_s": 11.62, "Vzz_1e21_V_per_m2": -26.5, "asymmetry": 0, "Vzz_axis": "along c"}}}, "ground_state": {"method": "r²SCAN", "program": "dft", "energy_above_hull_meV_per_atom": 116, "magnetic_order": "none"}, "notes_on_the_results": {"notes": ["By Löwdin's projections, Sb's valence shell holds 1.60 s and 3.55 p electrons, of which the p orbital along the axis of Vzz holds 1.35 electrons, and the two across it 1.10 each on average. These counts move charge from anions to cations, so they compare only between sites with like neighbours, and to about 0.03 electron. In our tests such counts followed large changes of a gradient, but not always those of about 10%. In a few test crystals an s electron was worth about −19 mm/s of shift, and a p electron +1."]}, "run_times": {"this_property": ["r²SCAN single point with electric field gradients (8 atoms, 3,456 k-points): 15 s on 16 vCPUs (Intel Xeon).", "r²SCAN single point with electric field gradients (8 atoms, 1,805 k-points): 52 s on 4 vCPUs (Intel Xeon).", "r²SCAN single point (8 atoms, 900 k-points): 39 s on 4 vCPUs (Intel Xeon).", "Together these used 10 vCPU-minutes."]}}